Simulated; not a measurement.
{"formula": "SnF4", "space_group": "I4/mmm", "property": "relaxed structure and ground state", "method": {"name": "vdW-DF-cx", "program": "VASP 6.6.1", "in_general": "The crystal is relaxed with density functional theory in VASP, a plane-wave PAW code, using vdW-DF-cx, a nonlocal van der Waals functional, with spin. DFT starts from a learned potential's guess (PET-MAD or PET-OMat) where that lies near the starting structure, and from the starting structure too where the guess goes far. A few collinear magnetic orders are tried wherever a moment survives, and the relaxation keeps the starting symmetry unless such an order lowers it. All this is at 0 K, for perfectly ordered crystals, without zero-point energy, spin–orbit coupling or a Hubbard U. VASP gives the energies, forces and stresses, and our own optimiser moves the atoms and the cell, with the stress corrected for the finite cutoff."}, "structure": {"cell": {"a": 4.118, "c": 8.129}, "sites": [["Sn", "2a", 0, 0, 0], ["F", "4c", 0, 0.5, 0], ["F", "4e", 0, 0, 0.2331]], "relaxed_in": "vdW-DF-cx", "starting_structure": "a measured one from the Crystallography Open Database", "before_relaxation": {"space_group": "I4/mmm", "cell": {"a": 4.05, "c": 7.93}, "sites": [["Sn", "2a", 0, 0, 0], ["F", "4c", 0, 0.5, 0], ["F", "4e", 0, 0, 0.237]]}}, "values": {"volume_Å3_per_atom": 13.78, "density_g_per_cm3": 4.69, "formation_energy_eV_per_atom": -2.416, "band_gap_eV": 3.32, "least_direct_gap_eV": 3.55, "magnetic_order": "none"}, "measured": ["Measured at an unlisted temperature: a = 4.050 Å and c = 7.930 Å (Naturwissenschaften 49, 254, 1962; COD 1528582). The relaxed volume is 6.0% larger. In the measured cell, the relaxed fractional coordinates put every atom within 0.04 Å of its measured place."], "notes_on_the_results": {"notes": ["Relaxed SnF₄: space group I4/mmm, 5 atoms in the primitive cell, 13.78 Å³ per atom, 4.69 g/cm³", "Neighbours: Sn has 6 F (2 at 1.89 and 4 at 2.06 Å) [SnF₆ octahedron]. F1 has 2 Sn at 2.06 Å (180° apart). F2 has 1 Sn at 1.89 Å.", "The strongest bonds, judged by their lengths, form layers, and the shortest contact between those is F–F at 2.92 Å.", "Formation energy: −2.416 eV per atom, from white Sn (space group I4_1/amd; vdW-DF-cx puts this form 56 meV per atom lower than grey Sn) and F₂ molecules.", "Magnetism: no moments survive from a start with parallel spins.", "Band gap (vdW-DF-cx): 3.32 eV, indirect, from the zone-boundary point k = (0.5, 0.5, 0) to Γ. The least direct gap is 3.55 eV, at Γ. Here k is in the reciprocal axes of the conventional cell."]}, "run_times": {"this_calculation": ["VASP, vdW-DF-cx single point (5 atoms, 75 k-points, spin-polarised, light settings): 19 s on 16 vCPUs (Intel Xeon).", "The learned potential PET-OMat, finite-difference Hessian to precondition DFT's relaxation, 2 runs (5 atoms): 7 to 8 s each on 4 vCPUs (AMD EPYC).", "VASP, vdW-DF-cx relaxation, 2 runs (5 atoms, 3 steps): 32 s (75 k-points) and 54 s (7×7×7 k-mesh) on 16 vCPUs (AMD EPYC).", "VASP, vdW-DF-cx single point with band energies (5 atoms, 128 k-points, bands at 98 k-points): 29 s on 16 vCPUs (AMD EPYC).", "Together these used 37 vCPU-minutes."]}}